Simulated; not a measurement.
{"material": "Pt on H-terminated diamond(001)", "family": "contacts to diamond", "design": {"semiconductor": "diamond", "face": "(001)", "contact": "Pt", "termination": "H"}, "name": "Pt on H-terminated diamond(001)", "semiconductor": "diamond", "semiconductor_face": "(001)", "contact": "Pt", "contact_structure": "fcc", "contact_space_group": "Fm-3m", "spin": "none, so any magnetic order is left out", "terminating_element": "H", "segregated_element": null, "method": "Periodic cells of alternating semiconductor and contact, each with two interfaces and its own orientation of the contact, which takes the strain. The learned potential PET-MAD chose each cell's endings and arrangement. Our DFT code then relaxed all but the semiconductor's middle in r²SCAN (PAW, 480 eV). The shape in which cell 3 was searched couldn't hold the diamond's dimers in straight rows, so after its relaxation it was doubled, its dimers were aligned, and the potential and then r²SCAN relaxed it again, on the same k-points. A barrier joins r²SCAN's Fermi level to the bulk's HSE06 band edges through the electrostatic potential in that middle, with spin–orbit coupling in the valence edge. It and the interface energy are means of the cell's two interfaces. The interface energy is against the bulk semiconductor and the strained contact, whose strain energy is the learned potential's, at the chemical potentials given, which are in the middle of any range that is left free, and against the pure element for any added atoms. That with no reservoir has each cell at the potentials that favour it least, of those that the two crystals allow. A relaxation has settled once its forces are under 0.12 eV/Å and the next step promises under 0.03 eV, or once they are under 0.35 eV/Å and two steps have gained under 0.03 eV.", "check_against_measurements": {"summary": "This method failed its comparison with measurements on such contacts. Against published hole barriers of 38 contacts on bare or terminated diamond, it was 0.62 eV off (root mean square), and 0.31 eV too high on average. The difference between two contacts or terminations was 0.66 eV off, which ties with the 0.67 eV of predicting none. Compounds and interface energies are unchecked. That comparison came before terminated faces were made to keep their order, and a rerun of most of those cases was no better. The calculated gap is 5.30 eV, against a measured 5.47 (as quoted by Baumann and Nemanich, Journal of Applied Physics 83, 2072, 1998). So these values are this method's, and aren't known to be a real contact's.", "properties": {}}, "notes": ["every interface is clean and at 0 K; the search lets the outer 3 to 4 Å of each crystal mix, which for a reactive metal can take up most or all of the contact, as that may be only 11 Å thick", "the search is short and can miss the lowest arrangement, and the barriers have no image lowering or band bending", "the k-mesh is shifted to leave out the zone's centre, so states at a band's very edge aren't sampled; a negative barrier means that the Fermi level lies in the band, and its size is rough", "VASP supplied the band edges' small steps from the k-mesh to the true extrema, and the spin–orbit shift", "each face has one terminating atom for each of its outer atoms, and the search favoured arrangements that keep that layer on it under the contact"], "caution": "Some of these results are doubtful; see the notes after them.", "electron_barrier_eV": 4.92, "hole_barrier_eV": 0.37, "hse06_band_gap_eV": 5.3, "interface_energy_J_per_m2": 1.94, "interface_energy_with_no_reservoir_J_per_m2": 1.94, "values_are": "means over the cells", "cells_without_a_result": 0, "barrier_standard_error_eV": 0.08, "barrier_standard_error_is": "from the 0.14 eV by which such a contact's cells usually scatter", "chemical_potentials_against_the_elements_eV": {"C": 0.0, "Pt": 0.0}, "cells": [{"contact_face": "(111)", "contact_strains_percent": [4.3, 3.3], "area_angstrom2": 50.7, "formula": "C160H16Pt49", "electron_barrier_eV": 4.94, "hole_barrier_eV": 0.36, "interface_energy_J_per_m2": 1.99, "k_mesh": [6, 4, 1], "largest_force_eV_per_angstrom": 0.234, "relaxation_settled": true, "thickest_mixed_layer_angstrom": 0.0, "contact_atoms": 49, "contact_atoms_over_3.6_angstrom_from_the_semiconductors": 49, "structure_from_the_learned_potential": {"lattice_angstrom": [[-5.035, 0.0, 0.0], [-2.518, -10.071, 0.0], [-2.687, -1.621, 37.057]], "species": ["Pt", "Pt", "Pt", "Pt", "Pt", "Pt", "Pt", "Pt", "Pt", "Pt", "Pt", "Pt", "Pt", "Pt", "H", "H", "H", "H", "H", "H", "H", "H", "C", "C", "C", "C", "C", "C", "C", "C", "C", "C", "C", "C", "C", "C", "C", "C", "C", "C", "C", "C", "C", "C", "C", "C", "C", "C", "C", "C", "C", "C", "C", "C", "C", "C", "C", "C", "C", "C", "C", "C", "C", "C", "C", "C", "C", "C", "C", "C", "C", "C", "C", "C", "C", "C", "C", "C", "C", "C", "C", "C", "C", "C", "C", "C", "C", "C", "C", "C", "C", "C", "C", "C", "C", "C", "C", "C", "C", "C", "C", "C", "C", "C", "C", "C", "C", "C", "C", "C", "C", "C", "C", "C", "C", "C", "C", "C", "C", "C", "C", "C", "C", "C", "C", "C", "C", "C", "C", "C", "C", "C", "C", "C", "C", "C", "C", "C", "C", "C", "C", "C", "C", "C", "C", "C", "C", "C", "C", "C", "C", "C", "C", "C", "C", "C", "C", "C", "C", "C", "C", "C", "C", "C", "C", "C", "C", "C", "C", "C", "C", "C", "C", "C", "C", "C", "C", "C", "C", "C", "C", "C", "H", "H", "H", "H", "H", "H", "H", "H", "Pt", "Pt", "Pt", "Pt", "Pt", "Pt", "Pt", "Pt", "Pt", "Pt", "Pt", "Pt", "Pt", "Pt", "Pt", "Pt", "Pt", "Pt", "Pt", "Pt", "Pt", "Pt", "Pt", "Pt", "Pt", "Pt", "Pt", "Pt", "Pt", "Pt", "Pt", "Pt", "Pt", "Pt", "Pt"], "cartesian_positions_angstrom": [[-4.596, -0.874, -13.745], [-4.597, -6.625, -13.744], [-2.079, -2.309, -13.744], [-2.08, -5.19, -13.743], [-4.593, -9.501, -13.744], [-4.594, -3.75, -13.743], [-2.076, -8.069, -13.743], [-1.226, -3.752, -11.559], [-1.224, -0.873, -11.554], [-3.74, -8.061, -11.553], [-6.258, -9.512, -11.553], [-6.26, -6.631, -11.553], [-3.742, -2.31, -11.55], [-3.742, -5.194, -11.549], [-6.293, -7.584, -8.948], [-3.774, -7.565, -8.946], [-3.773, -10.038, -8.947], [-6.291, -10.054, -8.948], [-3.771, -2.543, -8.949], [-3.775, -5.016, -8.947], [-1.258, -5.011, -8.947], [-1.252, -2.528, -8.945], [-6.292, -8.007, -7.937], [-3.775, -8.0, -7.938], [-3.772, -9.614, -7.936], [-6.289, -9.621, -7.94], [-3.774, -4.586, -7.938], [-1.254, -4.581, -7.941], [-3.772, -2.971, -7.937], [-1.254, -2.966, -7.943], [-5.034, -7.647, -7.129], [-5.032, -9.975, -7.126], [-2.511, -4.938, -7.13], [-5.033, -2.61, -7.13], [-5.032, -4.942, -7.13], [-2.512, -9.974, -7.127], [-2.517, -7.646, -7.127], [-2.512, -2.609, -7.13], [-5.033, -6.294, -6.318], [-2.515, -1.257, -6.315], [-2.518, -6.294, -6.316], [-5.033, -1.256, -6.317], [-5.033, -3.776, -6.142], [-2.517, -3.772, -6.142], [-5.033, -8.81, -6.139], [-2.517, -8.81, -6.138], [-3.775, -6.295, -5.386], [-6.294, -6.296, -5.387], [-1.254, -1.256, -5.388], [-3.775, -1.255, -5.388], [-3.775, -3.775, -5.292], [-1.257, -3.778, -5.293], [-3.775, -8.812, -5.29], [-6.293, -8.812, -5.292], [-6.294, -7.545, -4.449], [-3.777, -5.044, -4.45], [-1.26, -2.508, -4.451], [-6.294, -5.044, -4.45], [-3.776, -2.507, -4.45], [-3.776, -7.545, -4.448], [-3.776, -0.008, -4.447], [-1.26, -0.009, -4.449], [-5.036, -10.071, -3.561], [-5.036, -7.553, -3.561], [-5.036, -5.036, -3.561], [-2.518, -10.071, -3.561], [-2.518, -7.553, -3.561], [-2.518, -5.036, -3.561], [-2.518, -2.518, -3.561], [-5.036, -2.518, -3.561], [-5.036, -8.812, -2.67], [-5.036, -6.294, -2.67], [-5.036, -3.777, -2.67], [-2.518, -8.812, -2.67], [-2.518, -6.294, -2.67], [-2.518, -3.777, -2.67], [-2.518, -1.259, -2.67], [-5.036, -1.259, -2.67], [-1.259, -1.259, -1.78], [-3.777, -8.812, -1.78], [-3.777, -6.294, -1.78], [-3.777, -1.259, -1.78], [-6.294, -8.812, -1.78], [-6.294, -6.294, -1.78], [-1.259, -3.777, -1.78], [-3.777, -3.777, -1.78], [-3.777, -10.071, -0.89], [-3.777, -7.553, -0.89], [-3.777, -5.036, -0.89], [-3.777, 0.0, -0.89], [-6.294, -7.553, -0.89], [-6.294, -5.036, -0.89], [-1.259, -2.518, -0.89], [-3.777, -2.518, -0.89], [-5.036, -2.518, 0.0], [-2.518, -10.071, 0.0], [-2.518, -7.553, 0.0], [-2.518, -2.518, 0.0], [-5.036, -10.071, 0.0], [-5.036, -7.553, 0.0], [-5.036, -5.036, 0.0], [-2.518, -5.036, 0.0], [-5.036, -1.259, 0.89], [-2.518, -8.812, 0.89], [-2.518, -6.294, 0.89], [-2.518, -1.259, 0.89], [-5.036, -8.812, 0.89], [-5.036, -6.294, 0.89], [-5.036, -3.777, 0.89], [-2.518, -3.777, 0.89], [-3.777, -3.777, 1.78], [-3.777, -1.259, 1.78], [-6.294, -8.812, 1.78], [-1.259, -3.777, 1.78], [-1.259, -1.259, 1.78], [-3.777, -8.812, 1.78], [-3.777, -6.294, 1.78], [-6.294, -6.294, 1.78], [-3.777, -2.518, 2.67], [-6.294, -10.071, 2.67], [-6.294, -7.553, 2.67], [-1.259, -2.518, 2.67], [-3.777, -10.071, 2.67], [-3.777, -7.553, 2.67], [-3.777, -5.036, 2.67], [-1.259, -5.036, 2.67], [-2.518, -5.036, 3.561], [-2.518, -2.518, 3.561], [-5.036, -10.071, 3.561], [-5.036, -5.036, 3.561], [-5.036, -2.518, 3.561], [-2.518, -10.071, 3.561], [-2.518, -7.553, 3.561], [-5.036, -7.553, 3.561], [-5.041, -6.28, 4.45], [-2.519, -1.246, 4.45], [-5.041, -8.827, 4.45], [-5.035, -1.245, 4.449], [-2.518, -8.825, 4.449], [-2.519, -6.28, 4.451], [-5.034, -3.79, 4.451], [-2.522, -3.791, 4.452], [-6.297, -6.278, 5.34], [-1.259, -1.248, 5.337], [-3.78, -6.281, 5.336], [-3.777, -1.249, 5.341], [-3.779, -8.821, 5.336], [-1.26, -3.789, 5.337], [-6.298, -8.828, 5.343], [-3.778, -3.793, 5.339], [-3.781, -7.551, 6.178], [-1.259, -2.517, 6.176], [-6.297, -7.551, 6.176], [-3.777, -2.523, 6.181], [-3.778, -0.003, 6.283], [-1.26, 0.0, 6.275], [-6.302, -5.034, 6.283], [-3.781, -5.036, 6.283], [-2.516, -2.516, 7.028], [-5.039, -2.518, 7.03], [-2.522, -7.555, 7.026], [-5.039, -7.553, 7.029], [-2.524, -5.036, 7.211], [-7.557, -10.071, 7.204], [-5.035, -10.072, 7.206], [-5.041, -5.034, 7.207], [-5.04, -3.683, 8.019], [-5.041, -6.387, 8.018], [-5.036, -1.352, 8.019], [-2.518, -1.353, 8.019], [-2.524, -3.681, 8.016], [-2.523, -8.718, 8.016], [-5.038, -8.719, 8.016], [-2.525, -6.392, 8.017], [-1.26, -1.704, 8.83], [-3.784, -6.748, 8.83], [-1.265, -3.318, 8.824], [-3.777, -1.716, 8.829], [-6.299, -6.746, 8.826], [-3.781, -3.332, 8.831], [-3.781, -8.363, 8.83], [-6.298, -8.36, 8.826], [-3.783, -6.316, 9.836], [-3.782, -3.757, 9.84], [-3.775, -1.282, 9.834], [-1.258, -1.271, 9.839], [-6.296, -6.308, 9.832], [-3.782, -8.796, 9.837], [-1.263, -3.75, 9.833], [-6.294, -8.789, 9.834], [-1.444, -1.044, 12.445], [-1.443, -3.926, 12.446], [-6.481, -9.677, 12.449], [-6.484, -6.792, 12.45], [-3.964, -5.364, 12.45], [-3.965, -8.247, 12.45], [-3.961, -2.484, 12.454], [-5.636, -8.241, 14.639], [-3.112, -1.048, 14.638], [-3.113, -3.928, 14.639], [-3.118, -6.808, 14.639], [-0.597, -2.489, 14.639], [-3.113, -9.684, 14.64], [-5.632, -5.364, 14.641], [-2.269, -8.247, 16.798], [-4.788, -6.808, 16.798], [-2.27, -5.369, 16.796], [-4.784, -1.053, 16.797], [-4.787, -9.685, 16.796], [-4.785, -3.931, 16.797], [-2.266, -2.492, 16.796], [-6.459, -9.686, 18.977], [-3.943, -8.248, 18.977], [-6.461, -6.808, 18.977], [-3.94, -2.492, 18.976], [-1.422, -1.055, 18.977], [-3.943, -5.37, 18.978], [-1.424, -3.931, 18.977], [-3.096, -1.055, 21.156], [-3.096, -9.687, 21.156], [-5.615, -8.248, 21.158], [-3.097, -3.932, 21.156], [-5.613, -2.493, 21.158], [-3.098, -6.81, 21.157], [-5.616, -5.371, 21.158]]}, "structure_relaxed_in_r2scan": {"lattice_angstrom": [[-5.035, 0.0, 0.0], [-2.518, -10.071, 0.0], [-2.663, -1.62, 37.036]], "species": ["Pt", "Pt", "Pt", "Pt", "Pt", "Pt", "Pt", "Pt", "Pt", "Pt", "Pt", "Pt", "Pt", "Pt", "H", "H", "H", "H", "H", "H", "H", "H", "C", "C", "C", "C", "C", "C", "C", "C", "C", "C", "C", "C", "C", "C", "C", "C", "C", "C", "C", "C", "C", "C", "C", "C", "C", "C", "C", "C", "C", "C", "C", "C", "C", "C", "C", "C", "C", "C", "C", "C", "C", "C", "C", "C", "C", "C", "C", "C", "C", "C", "C", "C", "C", "C", "C", "C", "C", "C", "C", "C", "C", "C", "C", "C", "C", "C", "C", "C", "C", "C", "C", "C", "C", "C", "C", "C", "C", "C", "C", "C", "C", "C", "C", "C", "C", "C", "C", "C", "C", "C", "C", "C", "C", "C", "C", "C", "C", "C", "C", "C", "C", "C", "C", "C", "C", "C", "C", "C", "C", "C", "C", "C", "C", "C", "C", "C", "C", "C", "C", "C", "C", "C", "C", "C", "C", "C", "C", "C", "C", "C", "C", "C", "C", "C", "C", "C", "C", "C", "C", "C", "C", "C", "C", "C", "C", "C", "C", "C", "C", "C", "C", "C", "C", "C", "C", "C", "C", "C", "C", "C", "H", "H", "H", "H", "H", "H", "H", "H", "Pt", "Pt", "Pt", "Pt", "Pt", "Pt", "Pt", "Pt", "Pt", "Pt", "Pt", "Pt", "Pt", "Pt", "Pt", "Pt", "Pt", "Pt", "Pt", "Pt", "Pt", "Pt", "Pt", "Pt", "Pt", "Pt", "Pt", "Pt", "Pt", "Pt", "Pt", "Pt", "Pt", "Pt", "Pt"], "cartesian_positions_angstrom": [[-4.598, -0.876, -13.76], [-4.604, -6.625, -13.758], [-2.085, -2.31, -13.757], [-2.089, -5.19, -13.756], [-4.598, -9.502, -13.758], [-4.602, -3.75, -13.756], [-2.083, -8.069, -13.756], [-1.219, -3.753, -11.569], [-1.212, -0.874, -11.563], [-3.736, -8.061, -11.562], [-6.25, -9.515, -11.564], [-6.252, -6.63, -11.561], [-3.736, -2.312, -11.557], [-3.735, -5.194, -11.555], [-6.294, -7.581, -8.943], [-3.779, -7.581, -8.953], [-3.776, -10.047, -8.949], [-6.297, -10.049, -8.957], [-3.777, -2.545, -8.952], [-3.777, -5.01, -8.956], [-1.26, -5.009, -8.95], [-1.261, -2.539, -8.951], [-6.295, -8.006, -7.932], [-3.778, -8.002, -7.938], [-3.778, -9.624, -7.937], [-6.296, -9.627, -7.942], [-3.78, -4.587, -7.94], [-1.259, -4.583, -7.941], [-3.778, -2.968, -7.936], [-1.26, -2.962, -7.94], [-5.036, -7.64, -7.126], [-5.038, -9.981, -7.13], [-2.519, -4.943, -7.134], [-5.037, -2.606, -7.134], [-5.038, -4.946, -7.131], [-2.519, -9.982, -7.131], [-2.519, -7.64, -7.127], [-2.518, -2.604, -7.135], [-5.036, -6.291, -6.319], [-2.52, -1.26, -6.32], [-2.521, -6.29, -6.319], [-5.036, -1.26, -6.323], [-5.037, -3.775, -6.142], [-2.519, -3.773, -6.141], [-5.036, -8.812, -6.137], [-2.518, -8.812, -6.138], [-3.779, -6.296, -5.391], [-6.295, -6.296, -5.394], [-1.26, -1.255, -5.393], [-3.779, -1.256, -5.393], [-3.779, -3.773, -5.291], [-1.26, -3.777, -5.291], [-3.777, -8.811, -5.289], [-6.295, -8.812, -5.289], [-6.295, -7.544, -4.45], [-3.776, -5.043, -4.452], [-1.259, -2.508, -4.452], [-6.294, -5.046, -4.452], [-3.776, -2.506, -4.45], [-3.776, -7.544, -4.448], [-3.776, -0.009, -4.449], [-1.259, -0.007, -4.449], [-5.036, -10.071, -3.561], [-5.036, -7.553, -3.561], [-5.036, -5.036, -3.561], [-2.518, -10.071, -3.561], [-2.518, -7.553, -3.561], [-2.518, -5.036, -3.561], [-2.518, -2.518, -3.561], [-5.036, -2.518, -3.561], [-5.036, -8.812, -2.67], [-5.036, -6.294, -2.67], [-5.036, -3.777, -2.67], [-2.518, -8.812, -2.67], [-2.518, -6.294, -2.67], [-2.518, -3.777, -2.67], [-2.518, -1.259, -2.67], [-5.036, -1.259, -2.67], [-1.259, -1.259, -1.78], [-3.777, -8.812, -1.78], [-3.777, -6.294, -1.78], [-3.777, -1.259, -1.78], [-6.294, -8.812, -1.78], [-6.294, -6.294, -1.78], [-1.259, -3.777, -1.78], [-3.777, -3.777, -1.78], [-3.777, -10.071, -0.89], [-3.777, -7.553, -0.89], [-3.777, -5.036, -0.89], [-3.777, 0.0, -0.89], [-6.294, -7.553, -0.89], [-6.294, -5.036, -0.89], [-1.259, -2.518, -0.89], [-3.777, -2.518, -0.89], [-5.036, -2.518, 0.0], [-2.518, -10.071, 0.0], [-2.518, -7.553, 0.0], [-2.518, -2.518, 0.0], [-5.036, -10.071, 0.0], [-5.036, -7.553, 0.0], [-5.036, -5.036, 0.0], [-2.518, -5.036, 0.0], [-5.036, -1.259, 0.89], [-2.518, -8.812, 0.89], [-2.518, -6.294, 0.89], [-2.518, -1.259, 0.89], [-5.036, -8.812, 0.89], [-5.036, -6.294, 0.89], [-5.036, -3.777, 0.89], [-2.518, -3.777, 0.89], [-3.777, -3.777, 1.78], [-3.777, -1.259, 1.78], [-6.294, -8.812, 1.78], [-1.259, -3.777, 1.78], [-1.259, -1.259, 1.78], [-3.777, -8.812, 1.78], [-3.777, -6.294, 1.78], [-6.294, -6.294, 1.78], [-3.777, -2.518, 2.67], [-6.294, -10.071, 2.67], [-6.294, -7.553, 2.67], [-1.259, -2.518, 2.67], [-3.777, -10.071, 2.67], [-3.777, -7.553, 2.67], [-3.777, -5.036, 2.67], [-1.259, -5.036, 2.67], [-2.518, -5.036, 3.561], [-2.518, -2.518, 3.561], [-5.036, -10.071, 3.561], [-5.036, -5.036, 3.561], [-5.036, -2.518, 3.561], [-2.518, -10.071, 3.561], [-2.518, -7.553, 3.561], [-5.036, -7.553, 3.561], [-5.037, -6.28, 4.449], [-2.52, -1.245, 4.45], [-5.035, -8.826, 4.451], [-5.034, -1.245, 4.448], [-2.518, -8.826, 4.451], [-2.52, -6.281, 4.451], [-5.036, -3.79, 4.449], [-2.518, -3.79, 4.451], [-6.295, -6.282, 5.338], [-1.259, -1.245, 5.335], [-3.779, -6.282, 5.338], [-3.778, -1.245, 5.338], [-3.777, -8.82, 5.34], [-1.258, -3.793, 5.339], [-6.294, -8.828, 5.341], [-3.778, -3.789, 5.341], [-3.774, -7.55, 6.178], [-1.255, -2.518, 6.174], [-6.292, -7.554, 6.177], [-3.774, -2.516, 6.177], [-3.774, -0.004, 6.288], [-1.257, 0.002, 6.281], [-6.294, -5.037, 6.286], [-3.778, -5.038, 6.286], [-2.515, -2.517, 7.026], [-5.033, -2.517, 7.027], [-2.516, -7.551, 7.026], [-5.033, -7.552, 7.026], [-2.517, -5.037, 7.212], [-7.554, -10.073, 7.213], [-5.031, -10.073, 7.213], [-5.037, -5.036, 7.213], [-5.032, -3.687, 8.019], [-5.035, -6.383, 8.019], [-5.034, -1.349, 8.021], [-2.516, -1.349, 8.02], [-2.519, -3.687, 8.018], [-2.517, -8.722, 8.016], [-5.031, -8.723, 8.015], [-2.52, -6.384, 8.02], [-1.258, -1.707, 8.826], [-3.778, -6.74, 8.829], [-1.258, -3.327, 8.824], [-3.775, -1.711, 8.823], [-6.295, -6.744, 8.826], [-3.776, -3.331, 8.832], [-3.775, -8.36, 8.824], [-6.291, -8.365, 8.819], [-3.779, -6.316, 9.841], [-3.776, -3.756, 9.842], [-3.775, -1.288, 9.833], [-1.259, -1.286, 9.842], [-6.297, -6.322, 9.84], [-3.776, -8.78, 9.838], [-1.26, -3.748, 9.84], [-6.292, -8.787, 9.832], [-1.454, -1.047, 12.458], [-1.452, -3.928, 12.458], [-6.49, -9.68, 12.464], [-6.493, -6.795, 12.466], [-3.976, -5.366, 12.465], [-3.972, -8.249, 12.466], [-3.97, -2.486, 12.47], [-5.628, -8.242, 14.658], [-3.102, -1.049, 14.659], [-3.104, -3.93, 14.658], [-3.112, -6.808, 14.66], [-0.588, -2.49, 14.658], [-3.107, -9.686, 14.66], [-5.628, -5.365, 14.662], [-2.253, -8.245, 16.811], [-4.773, -6.806, 16.811], [-2.255, -5.369, 16.81], [-4.765, -1.052, 16.808], [-4.77, -9.683, 16.808], [-4.768, -3.929, 16.81], [-2.247, -2.49, 16.808], [-6.445, -9.685, 18.97], [-3.931, -8.247, 18.97], [-6.45, -6.808, 18.972], [-3.925, -2.491, 18.968], [-1.407, -1.053, 18.968], [-3.931, -5.369, 18.971], [-1.41, -3.93, 18.969], [-3.084, -1.055, 21.129], [-3.087, -9.686, 21.129], [-5.606, -8.249, 21.132], [-3.086, -3.932, 21.129], [-5.6, -2.492, 21.129], [-3.091, -6.809, 21.131], [-5.608, -5.37, 21.131]]}}, {"contact_face": "(311)", "contact_strains_percent": [5.8, -6.9], "area_angstrom2": 50.7, "formula": "C160H16Pt44", "electron_barrier_eV": 4.94, "hole_barrier_eV": 0.35, "interface_energy_J_per_m2": 1.9, "k_mesh": [6, 4, 1], "largest_force_eV_per_angstrom": 0.164, "relaxation_settled": true, "thickest_mixed_layer_angstrom": 0.0, "contact_atoms": 44, "contact_atoms_over_3.6_angstrom_from_the_semiconductors": 41, "structure_from_the_learned_potential": {"lattice_angstrom": [[2.518, 5.035, 0.0], [-7.553, 5.035, 0.0], [-2.128, -0.073, 35.704]], "species": ["Pt", "Pt", "Pt", "Pt", "Pt", "Pt", "Pt", "Pt", "Pt", "Pt", "Pt", "Pt", "H", "H", "H", "H", "H", "H", "H", "H", "C", "C", "C", "C", "C", "C", "C", "C", "C", "C", "C", "C", "C", "C", "C", "C", "C", "C", "C", "C", "C", "C", "C", "C", "C", "C", "C", "C", "C", "C", "C", "C", "C", "C", "C", "C", "C", "C", "C", "C", "C", "C", "C", "C", "C", "C", "C", "C", "C", "C", "C", "C", "C", "C", "C", "C", "C", "C", "C", "C", "C", "C", "C", "C", "C", "C", "C", "C", "C", "C", "C", "C", "C", "C", "C", "C", "C", "C", "C", "C", "C", "C", "C", "C", "C", "C", "C", "C", "C", "C", "C", "C", "C", "C", "C", "C", "C", "C", "C", "C", "C", "C", "C", "C", "C", "C", "C", "C", "C", "C", "C", "C", "C", "C", "C", "C", "C", "C", "C", "C", "C", "C", "C", "C", "C", "C", "C", "C", "C", "C", "C", "C", "C", "C", "C", "C", "C", "C", "C", "C", "C", "C", "C", "C", "C", "C", "C", "C", "C", "C", "C", "C", "C", "C", "C", "C", "C", "C", "C", "C", "H", "H", "H", "H", "H", "H", "H", "H", "Pt", "Pt", "Pt", "Pt", "Pt", "Pt", "Pt", "Pt", "Pt", "Pt", "Pt", "Pt", "Pt", "Pt", "Pt", "Pt", "Pt", "Pt", "Pt", "Pt", "Pt", "Pt", "Pt", "Pt", "Pt", "Pt", "Pt", "Pt", "Pt", "Pt", "Pt", "Pt"], "cartesian_positions_angstrom": [[1.632, 5.146, -13.92], [0.369, 2.63, -13.919], [-2.909, 5.893, -13.657], [-4.168, 3.379, -13.651], [-0.48, 6.263, -12.386], [-1.736, 3.746, -12.383], [-6.588, 4.358, -12.005], [-5.328, 6.876, -12.017], [-2.744, 7.211, -11.384], [-3.998, 4.692, -11.378], [0.809, 4.062, -11.618], [-0.451, 1.543, -11.619], [-3.779, 5.067, -8.951], [-1.258, 7.542, -8.944], [-1.268, 2.502, -8.943], [-3.783, 7.53, -8.944], [1.258, 5.068, -8.949], [-6.301, 5.062, -8.944], [-6.29, 7.526, -8.952], [-1.272, 5.078, -8.956], [-3.783, 5.494, -7.934], [-1.26, 7.109, -7.939], [-1.254, 2.07, -7.939], [-3.778, 7.105, -7.933], [1.257, 5.492, -7.939], [-1.256, 5.495, -7.946], [-6.298, 5.49, -7.938], [-6.294, 7.104, -7.944], [-2.515, 2.432, -7.132], [-2.52, 7.466, -7.129], [-2.513, 5.14, -7.131], [-0.003, 5.132, -7.126], [-0.002, 0.095, -7.126], [-5.038, 5.133, -7.124], [-5.042, 7.463, -7.13], [0.005, 2.424, -7.127], [-2.517, 3.784, -6.317], [-5.041, 8.814, -6.31], [-0.004, 3.778, -6.314], [-5.034, 3.781, -6.312], [-2.52, 6.305, -6.14], [-0.002, 6.299, -6.142], [-0.006, 1.262, -6.139], [-5.036, 6.298, -6.14], [-1.262, 3.776, -5.386], [-3.775, 3.777, -5.387], [1.253, 3.778, -5.38], [-3.777, 8.809, -5.387], [-1.264, 1.259, -5.292], [-6.298, 6.293, -5.292], [-1.26, 6.292, -5.294], [-3.78, 6.296, -5.29], [-3.774, 5.028, -4.449], [-1.253, 2.527, -4.449], [-6.29, 5.024, -4.448], [-3.775, 2.526, -4.45], [-3.779, 7.561, -4.448], [1.254, 5.029, -4.447], [-1.258, 5.024, -4.448], [1.255, 2.526, -4.448], [-5.036, 7.553, -3.561], [-7.553, 5.036, -3.561], [-2.518, 5.036, -3.561], [-2.518, 7.553, -3.561], [-5.036, 5.036, -3.561], [0.0, 2.518, -3.561], [0.0, 5.036, -3.561], [-2.518, 2.518, -3.561], [-5.036, 8.812, -2.67], [0.0, 1.259, -2.67], [-2.518, 6.294, -2.67], [-5.036, 3.777, -2.67], [-5.036, 6.294, -2.67], [0.0, 3.777, -2.67], [0.0, 6.294, -2.67], [-2.518, 3.777, -2.67], [-3.777, 6.294, -1.78], [-3.777, 8.812, -1.78], [-1.259, 3.777, -1.78], [-1.259, 6.294, -1.78], [-3.777, 3.777, -1.78], [-6.294, 6.294, -1.78], [1.259, 3.777, -1.78], [-1.259, 1.259, -1.78], [-3.777, 7.553, -0.89], [-6.294, 5.036, -0.89], [-1.259, 5.036, -0.89], [-3.777, 2.518, -0.89], [-3.777, 5.036, -0.89], [-6.294, 7.553, -0.89], [1.259, 5.036, -0.89], [-1.259, 2.518, -0.89], [-2.518, 5.036, 0.0], [-2.518, 7.553, 0.0], [0.0, 2.518, 0.0], [0.0, 5.036, 0.0], [-2.518, 2.518, 0.0], [-5.036, 5.036, 0.0], [-5.036, 7.553, 0.0], [-7.553, 5.036, 0.0], [-2.518, 6.294, 0.89], [-5.036, 3.777, 0.89], [0.0, 3.777, 0.89], [0.0, 6.294, 0.89], [-2.518, 3.777, 0.89], [-5.036, 6.294, 0.89], [-5.036, 8.812, 0.89], [0.0, 1.259, 0.89], [-1.259, 3.777, 1.78], [-1.259, 6.294, 1.78], [-6.294, 6.294, 1.78], [1.259, 3.777, 1.78], [-1.259, 1.259, 1.78], [-3.777, 3.777, 1.78], [-3.777, 6.294, 1.78], [-3.777, 8.812, 1.78], [-1.259, 5.036, 2.67], [-1.259, 7.553, 2.67], [-6.294, 7.553, 2.67], [1.259, 5.036, 2.67], [-1.259, 2.518, 2.67], [-3.777, 5.036, 2.67], [-3.777, 7.553, 2.67], [-6.294, 5.036, 2.67], [0.0, 2.518, 3.561], [0.0, 5.036, 3.561], [-5.036, 5.036, 3.561], [-5.036, 7.553, 3.561], [-7.553, 5.036, 3.561], [-2.518, 2.518, 3.561], [-2.518, 5.036, 3.561], [-2.518, 7.553, 3.561], [-2.515, 3.79, 4.452], [0.002, 1.245, 4.452], [0.005, 6.28, 4.451], [-5.038, 8.826, 4.447], [-5.035, 3.792, 4.448], [0.002, 3.79, 4.449], [-5.035, 6.28, 4.452], [-2.518, 6.283, 4.452], [-3.779, 3.784, 5.338], [-1.255, 3.784, 5.34], [-6.289, 6.278, 5.344], [-3.779, 6.274, 5.342], [1.261, 3.787, 5.341], [-1.258, 1.24, 5.342], [-1.256, 6.27, 5.335], [-3.78, 8.818, 5.338], [-1.258, 2.512, 6.182], [1.263, 2.516, 6.18], [-3.779, 7.546, 6.18], [-3.775, 2.509, 6.174], [-1.265, 5.028, 6.277], [-3.778, 5.027, 6.278], [-6.291, 5.029, 6.281], [1.261, 5.03, 6.286], [-2.519, 2.504, 7.028], [-5.037, 7.545, 7.032], [-2.516, 7.542, 7.026], [0.002, 2.51, 7.029], [-2.519, 5.023, 7.205], [-0.006, 5.02, 7.202], [0.004, -0.009, 7.212], [-5.032, 5.026, 7.21], [-0.0, 6.374, 8.015], [-2.519, 3.668, 8.018], [0.008, 3.671, 8.017], [-2.51, 6.379, 8.015], [-5.028, 3.668, 8.016], [-5.041, 8.707, 8.018], [-0.005, 1.349, 8.018], [-5.042, 6.384, 8.022], [-1.263, 1.699, 8.828], [-1.252, 6.73, 8.832], [-1.255, 3.314, 8.821], [-3.771, 6.737, 8.812], [-3.776, 3.311, 8.831], [1.259, 3.318, 8.834], [-3.775, 8.353, 8.819], [-6.301, 6.739, 8.832], [-1.248, 6.3, 9.836], [-1.256, 3.745, 9.825], [1.271, 3.749, 9.839], [-3.758, 8.786, 9.824], [-3.77, 6.303, 9.824], [-1.272, 1.264, 9.834], [-3.773, 3.744, 9.835], [-6.299, 6.305, 9.835], [0.257, 4.205, 12.557], [-1.004, 1.684, 12.559], [-3.742, 6.088, 12.294], [-2.476, 8.611, 12.3], [-2.416, 3.911, 12.954], [-1.161, 6.426, 12.953], [-6.007, 7.033, 13.313], [-4.745, 9.549, 13.312], [-3.569, 7.4, 14.575], [-4.826, 4.883, 14.578], [-0.562, 3.101, 14.855], [0.696, 5.619, 14.857], [-1.05, 7.602, 15.627], [-2.309, 5.084, 15.63], [-6.931, 5.805, 16.03], [-5.671, 8.323, 16.03], [-1.395, 2.083, 17.162], [-0.136, 4.6, 17.161], [-4.471, 6.044, 17.034], [-3.212, 8.561, 17.035], [0.958, 1.911, 18.525], [2.216, 4.429, 18.526], [-2.019, 6.259, 18.109], [-3.277, 3.74, 18.108], [-4.144, 7.165, 19.601], [-5.403, 4.646, 19.599], [0.329, 6.077, 19.476], [-0.929, 3.558, 19.478], [-1.68, 7.403, 20.601], [-2.938, 4.885, 20.6], [-0.011, 0.577, 21.008], [1.25, 3.095, 21.01]]}, "structure_relaxed_in_r2scan": {"lattice_angstrom": [[2.518, 5.035, 0.0], [-7.553, 5.035, 0.0], [-2.275, -0.118, 35.429]], "species": ["Pt", "Pt", "Pt", "Pt", "Pt", "Pt", "Pt", "Pt", "Pt", "Pt", "Pt", "Pt", "H", "H", "H", "H", "H", "H", "H", "H", "C", "C", "C", "C", "C", "C", "C", "C", "C", "C", "C", "C", "C", "C", "C", "C", "C", "C", "C", "C", "C", "C", "C", "C", "C", "C", "C", "C", "C", "C", "C", "C", "C", "C", "C", "C", "C", "C", "C", "C", "C", "C", "C", "C", "C", "C", "C", "C", "C", "C", "C", "C", "C", "C", "C", "C", "C", "C", "C", "C", "C", "C", "C", "C", "C", "C", "C", "C", "C", "C", "C", "C", "C", "C", "C", "C", "C", "C", "C", "C", "C", "C", "C", "C", "C", "C", "C", "C", "C", "C", "C", "C", "C", "C", "C", "C", "C", "C", "C", "C", "C", "C", "C", "C", "C", "C", "C", "C", "C", "C", "C", "C", "C", "C", "C", "C", "C", "C", "C", "C", "C", "C", "C", "C", "C", "C", "C", "C", "C", "C", "C", "C", "C", "C", "C", "C", "C", "C", "C", "C", "C", "C", "C", "C", "C", "C", "C", "C", "C", "C", "C", "C", "C", "C", "C", "C", "C", "C", "C", "C", "H", "H", "H", "H", "H", "H", "H", "H", "Pt", "Pt", "Pt", "Pt", "Pt", "Pt", "Pt", "Pt", "Pt", "Pt", "Pt", "Pt", "Pt", "Pt", "Pt", "Pt", "Pt", "Pt", "Pt", "Pt", "Pt", "Pt", "Pt", "Pt", "Pt", "Pt", "Pt", "Pt", "Pt", "Pt", "Pt", "Pt"], "cartesian_positions_angstrom": [[1.658, 5.181, -13.866], [0.399, 2.665, -13.865], [-2.871, 5.956, -13.612], [-4.128, 3.443, -13.61], [-0.497, 6.332, -12.314], [-1.754, 3.816, -12.308], [-6.588, 4.39, -11.931], [-5.328, 6.902, -11.936], [-2.764, 7.266, -11.36], [-4.02, 4.74, -11.345], [0.794, 4.096, -11.594], [-0.465, 1.581, -11.6], [-3.779, 5.061, -8.955], [-1.265, 7.524, -8.949], [-1.256, 2.49, -8.956], [-3.774, 7.522, -8.955], [1.255, 5.06, -8.952], [-6.291, 5.062, -8.95], [-6.294, 7.525, -8.955], [-1.258, 5.059, -8.956], [-3.779, 5.485, -7.935], [-1.261, 7.1, -7.938], [-1.259, 2.067, -7.946], [-3.776, 7.103, -7.94], [1.258, 5.482, -7.94], [-1.259, 5.479, -7.946], [-6.295, 5.483, -7.94], [-6.293, 7.104, -7.944], [-2.517, 2.424, -7.135], [-2.519, 7.461, -7.13], [-2.517, 5.124, -7.133], [-0.001, 5.122, -7.134], [-0.001, 0.088, -7.132], [-5.037, 5.123, -7.13], [-5.036, 7.462, -7.133], [0.0, 2.423, -7.136], [-2.516, 3.774, -6.326], [-5.037, 8.811, -6.322], [-0.002, 3.772, -6.325], [-5.034, 3.775, -6.321], [-2.52, 6.292, -6.141], [-0.0, 6.291, -6.145], [-0.002, 1.257, -6.142], [-5.036, 6.294, -6.141], [-1.259, 3.774, -5.393], [-3.774, 3.774, -5.393], [1.257, 3.774, -5.394], [-3.777, 8.812, -5.394], [-1.26, 1.256, -5.293], [-6.296, 6.293, -5.293], [-1.259, 6.291, -5.294], [-3.778, 6.293, -5.291], [-3.776, 5.024, -4.452], [-1.258, 2.525, -4.452], [-6.294, 5.025, -4.451], [-3.776, 2.524, -4.452], [-3.777, 7.562, -4.452], [1.258, 5.024, -4.452], [-1.259, 5.024, -4.452], [1.258, 2.526, -4.452], [-5.036, 7.553, -3.561], [-7.553, 5.036, -3.561], [-2.518, 5.036, -3.561], [-2.518, 7.553, -3.561], [-5.036, 5.036, -3.561], [0.0, 2.518, -3.561], [0.0, 5.036, -3.561], [-2.518, 2.518, -3.561], [-5.036, 8.812, -2.67], [0.0, 1.259, -2.67], [-2.518, 6.294, -2.67], [-5.036, 3.777, -2.67], [-5.036, 6.294, -2.67], [0.0, 3.777, -2.67], [0.0, 6.294, -2.67], [-2.518, 3.777, -2.67], [-3.777, 6.294, -1.78], [-3.777, 8.812, -1.78], [-1.259, 3.777, -1.78], [-1.259, 6.294, -1.78], [-3.777, 3.777, -1.78], [-6.294, 6.294, -1.78], [1.259, 3.777, -1.78], [-1.259, 1.259, -1.78], [-3.777, 7.553, -0.89], [-6.294, 5.036, -0.89], [-1.259, 5.036, -0.89], [-3.777, 2.518, -0.89], [-3.777, 5.036, -0.89], [-6.294, 7.553, -0.89], [1.259, 5.036, -0.89], [-1.259, 2.518, -0.89], [-2.518, 5.036, 0.0], [-2.518, 7.553, 0.0], [0.0, 2.518, 0.0], [0.0, 5.036, 0.0], [-2.518, 2.518, 0.0], [-5.036, 5.036, 0.0], [-5.036, 7.553, 0.0], [-7.553, 5.036, 0.0], [-2.518, 6.294, 0.89], [-5.036, 3.777, 0.89], [0.0, 3.777, 0.89], [0.0, 6.294, 0.89], [-2.518, 3.777, 0.89], [-5.036, 6.294, 0.89], [-5.036, 8.812, 0.89], [0.0, 1.259, 0.89], [-1.259, 3.777, 1.78], [-1.259, 6.294, 1.78], [-6.294, 6.294, 1.78], [1.259, 3.777, 1.78], [-1.259, 1.259, 1.78], [-3.777, 3.777, 1.78], [-3.777, 6.294, 1.78], [-3.777, 8.812, 1.78], [-1.259, 5.036, 2.67], [-1.259, 7.553, 2.67], [-6.294, 7.553, 2.67], [1.259, 5.036, 2.67], [-1.259, 2.518, 2.67], [-3.777, 5.036, 2.67], [-3.777, 7.553, 2.67], [-6.294, 5.036, 2.67], [0.0, 2.518, 3.561], [0.0, 5.036, 3.561], [-5.036, 5.036, 3.561], [-5.036, 7.553, 3.561], [-7.553, 5.036, 3.561], [-2.518, 2.518, 3.561], [-2.518, 5.036, 3.561], [-2.518, 7.553, 3.561], [-2.518, 3.79, 4.451], [-0.0, 1.245, 4.451], [-0.001, 6.28, 4.451], [-5.037, 8.825, 4.449], [-5.036, 3.791, 4.449], [-0.0, 3.791, 4.45], [-5.036, 6.28, 4.449], [-2.519, 6.28, 4.45], [-3.778, 3.791, 5.342], [-1.259, 3.789, 5.343], [-6.294, 6.281, 5.342], [-3.778, 6.282, 5.341], [1.258, 3.792, 5.343], [-1.259, 1.245, 5.343], [-1.261, 6.28, 5.341], [-3.778, 8.826, 5.341], [-1.26, 2.517, 6.182], [1.258, 2.519, 6.179], [-3.778, 7.553, 6.18], [-3.778, 2.518, 6.179], [-1.262, 5.035, 6.286], [-3.774, 5.037, 6.287], [-6.294, 5.035, 6.287], [1.256, 5.036, 6.29], [-2.52, 2.516, 7.032], [-5.037, 7.554, 7.032], [-2.519, 7.553, 7.03], [-0.0, 2.52, 7.032], [-2.518, 5.035, 7.22], [-0.004, 5.034, 7.217], [-0.0, 0.002, 7.217], [-5.034, 5.035, 7.217], [-0.001, 6.383, 8.024], [-2.515, 3.684, 8.025], [-0.0, 3.686, 8.026], [-2.516, 6.385, 8.024], [-5.038, 3.685, 8.023], [-5.039, 8.723, 8.024], [0.0, 1.352, 8.024], [-5.039, 6.385, 8.024], [-1.26, 1.709, 8.831], [-1.258, 6.741, 8.835], [-1.257, 3.328, 8.837], [-3.778, 6.74, 8.828], [-3.778, 3.325, 8.827], [1.258, 3.331, 8.838], [-3.78, 8.359, 8.83], [-6.296, 6.746, 8.837], [-1.259, 6.32, 9.845], [-1.256, 3.75, 9.847], [1.257, 3.752, 9.85], [-3.776, 8.778, 9.842], [-3.778, 6.317, 9.846], [-1.26, 1.286, 9.844], [-3.781, 3.749, 9.839], [-6.294, 6.325, 9.846], [0.349, 4.224, 12.562], [-0.913, 1.705, 12.563], [-3.651, 6.094, 12.311], [-2.386, 8.618, 12.315], [-2.34, 3.936, 12.896], [-1.086, 6.452, 12.896], [-5.914, 7.023, 13.277], [-4.654, 9.541, 13.273], [-3.536, 7.398, 14.571], [-4.796, 4.882, 14.575], [-0.515, 3.132, 14.831], [0.744, 5.65, 14.832], [-1.02, 7.665, 15.516], [-2.28, 5.147, 15.52], [-6.93, 5.826, 15.95], [-5.67, 8.343, 15.947], [-1.42, 2.123, 17.072], [-0.161, 4.64, 17.072], [-4.502, 6.061, 16.961], [-3.242, 8.578, 16.959], [0.921, 1.924, 18.418], [2.18, 4.441, 18.416], [-2.054, 6.269, 17.979], [-3.312, 3.751, 17.979], [-4.184, 7.167, 19.437], [-5.443, 4.648, 19.436], [0.288, 6.07, 19.322], [-0.971, 3.552, 19.323], [-1.755, 7.4, 20.449], [-3.014, 4.883, 20.448], [-0.109, 0.539, 20.873], [1.151, 3.057, 20.874]]}}, {"contact_face": "(311)", "contact_strains_percent": [4.3, -5.6], "area_angstrom2": 76.1, "formula": "C264H24Pt66", "electron_barrier_eV": 4.89, "hole_barrier_eV": 0.41, "interface_energy_J_per_m2": 1.92, "k_mesh": [6, 2, 1], "largest_force_eV_per_angstrom": 0.294, "relaxation_settled": true, "thickest_mixed_layer_angstrom": 0.0, "contact_atoms": 66, "contact_atoms_over_3.6_angstrom_from_the_semiconductors": 58, "structure_from_the_learned_potential": {"lattice_angstrom": [[-5.035, 0.0, 0.0], [-5.035, -15.106, 0.0], [-0.325, -1.449, 37.234]], "species": ["Pt", "Pt", "Pt", "Pt", "Pt", "Pt", "Pt", "Pt", "Pt", "H", "H", "H", "H", "H", "H", "C", "C", "C", "C", "C", "C", "C", "C", "C", "C", "C", "C", "C", "C", "C", "C", "C", "C", "C", "C", "C", "C", "C", "C", "C", "C", "C", "C", "C", "C", "C", "C", "C", "C", "C", "C", "C", "C", "C", "C", "C", "C", "C", "C", "C", "C", "C", "C", "C", "C", "C", "C", "C", "C", "C", "C", "C", "C", "C", "C", "C", "C", "C", "C", "C", "C", "C", "C", "C", "C", "C", "C", "C", "C", "C", "C", "C", "C", "C", "C", "C", "C", "C", "C", "C", "C", "C", "C", "C", "C", "C", "C", "C", "C", "C", "C", "C", "C", "C", "C", "C", "C", "C", "C", "C", "C", "C", "C", "C", "C", "C", "C", "C", "C", "C", "C", "C", "C", "C", "C", "C", "C", "C", "C", "C", "C", "C", "C", "C", "C", "C", "C", "H", "H", "H", "H", "H", "H", "Pt", "Pt", "Pt", "Pt", "Pt", "Pt", "Pt", "Pt", "Pt", "Pt", "Pt", "Pt", "Pt", "Pt", "Pt", "Pt", "Pt", "Pt", "Pt", "Pt", "Pt", "Pt", "Pt", "Pt", "Pt", "Pt", "Pt", "Pt", "Pt", "Pt", "Pt", "Pt", "Pt", "H", "H", "H", "H", "H", "H", "C", "C", "C", "C", "C", "C", "C", "C", "C", "C", "C", "C", "C", "C", "C", "C", "C", "C", "C", "C", "C", "C", "C", "C", "C", "C", "C", "C", "C", "C", "C", "C", "C", "C", "C", "C", "C", "C", "C", "C", "C", "C", "C", "C", "C", "C", "C", "C", "C", "C", "C", "C", "C", "C", "C", "C", "C", "C", "C", "C", "C", "C", "C", "C", "C", "C", "C", "C", "C", "C", "C", "C", "C", "C", "C", "C", "C", "C", "C", "C", "C", "C", "C", "C", "C", "C", "C", "C", "C", "C", "C", "C", "C", "C", "C", "C", "C", "C", "C", "C", "C", "C", "C", "C", "C", "C", "C", "C", "C", "C", "C", "C", "C", "C", "C", "C", "C", "C", "C", "C", "C", "C", "C", "C", "C", "C", "C", "C", "C", "C", "C", "C", "H", "H", "H", "H", "H", "H", "Pt", "Pt", "Pt", "Pt", "Pt", "Pt", "Pt", "Pt", "Pt", "Pt", "Pt", "Pt", "Pt", "Pt", "Pt", "Pt", "Pt", "Pt", "Pt", "Pt", "Pt", "Pt", "Pt", "Pt"], "cartesian_positions_angstrom": [[-3.244, -3.008, -14.623], [-4.087, -0.488, -14.624], [-2.402, -5.524, -14.617], [-5.51, -2.256, -13.158], [-3.826, -7.293, -13.152], [-4.661, -4.773, -13.146], [-2.968, -1.649, -12.378], [-6.314, -6.681, -12.368], [-2.118, -4.164, -12.369], [-6.313, -6.297, -9.844], [-3.75, -6.299, -9.845], [-3.742, -3.772, -9.84], [-6.326, -3.771, -9.846], [-1.294, -1.258, -9.854], [-3.735, -1.262, -9.833], [-3.327, -6.298, -8.837], [-6.743, -6.296, -8.833], [-6.746, -3.776, -8.834], [-3.32, -3.777, -8.834], [-3.318, -1.263, -8.823], [-1.705, -1.258, -8.842], [-6.389, -5.033, -8.022], [-6.387, -7.553, -8.017], [-3.675, -5.034, -8.021], [-3.681, -2.52, -8.022], [-3.685, -7.555, -8.019], [-1.352, -2.514, -8.028], [-2.515, -2.515, -7.033], [-2.514, -0.002, -7.033], [-2.516, -5.038, -7.032], [-5.032, -5.036, -7.213], [-7.554, -7.555, -7.03], [-5.036, -2.516, -7.214], [-2.515, -1.259, -6.18], [-5.034, -6.294, -6.283], [-2.518, -3.778, -6.18], [-2.518, -6.295, -6.178], [-5.035, -3.776, -6.282], [-5.034, -1.26, -6.285], [-3.789, -1.258, -5.341], [-6.28, -6.297, -5.34], [-1.242, -1.26, -5.34], [-3.787, -3.778, -5.338], [-1.248, -3.779, -5.339], [-3.791, -6.297, -5.339], [-6.279, -7.554, -4.449], [-3.789, -2.517, -4.451], [-3.792, -7.554, -4.448], [-6.281, -5.038, -4.449], [-1.246, -2.519, -4.451], [-3.79, -5.038, -4.448], [-5.036, -5.036, -3.561], [-5.036, -2.518, -3.561], [-2.518, -5.036, -3.561], [-2.518, -2.518, -3.561], [-2.518, 0.0, -3.561], [0.0, 0.0, -3.561], [-5.036, -3.777, -2.67], [-5.036, -1.259, -2.67], [-2.518, -3.777, -2.67], [-2.518, -1.259, -2.67], [-5.036, -6.294, -2.67], [-2.518, -6.294, -2.67], [-3.777, -6.294, -1.78], [-3.777, -3.777, -1.78], [-6.294, -6.294, -1.78], [-6.294, -3.777, -1.78], [-1.259, -1.259, -1.78], [-3.777, -1.259, -1.78], [-3.777, -5.036, -0.89], [-3.777, -2.518, -0.89], [-6.294, -5.036, -0.89], [-1.259, -2.518, -0.89], [-1.259, 0.0, -0.89], [-3.777, 0.0, -0.89], [-2.518, -7.553, 0.0], [-2.518, -5.036, 0.0], [-5.036, -7.553, 0.0], [-5.036, -5.036, 0.0], [-5.036, -2.518, 0.0], [-2.518, -2.518, 0.0], [-2.518, -6.294, 0.89], [-2.518, -3.777, 0.89], [-5.036, -6.294, 0.89], [-5.036, -3.777, 0.89], [-5.036, -1.259, 0.89], [-2.518, -1.259, 0.89], [-3.777, -1.259, 1.78], [-6.294, -6.294, 1.78], [-1.259, -1.259, 1.78], [-3.777, -6.294, 1.78], [-3.777, -3.777, 1.78], [-1.259, -3.777, 1.78], [-6.294, -7.553, 2.67], [-6.294, -5.036, 2.67], [-3.777, -7.553, 2.67], [-3.777, -5.036, 2.67], [-3.777, -2.518, 2.67], [-1.259, -2.518, 2.67], [-2.518, -2.518, 3.561], [-5.036, -7.553, 3.561], [-5.036, -2.518, 3.561], [-2.518, -7.553, 3.561], [-2.518, -5.036, 3.561], [-5.036, -5.036, 3.561], [-2.518, -1.26, 4.445], [-5.036, -1.257, 4.454], [-2.516, -6.296, 4.444], [-2.518, -3.775, 4.443], [-5.036, -3.776, 4.455], [-5.035, -6.293, 4.454], [-3.761, -3.776, 5.339], [-1.273, -1.258, 5.339], [-3.762, -1.257, 5.338], [-6.311, -3.774, 5.339], [-3.761, -6.295, 5.34], [-6.309, -6.294, 5.341], [-3.763, -2.516, 6.228], [-1.275, -2.515, 6.23], [-1.277, -0.0, 6.229], [-3.764, -5.036, 6.228], [-6.309, -5.033, 6.228], [-6.308, -7.554, 6.228], [-2.517, -7.553, 7.171], [-2.519, -5.036, 7.175], [-5.036, -2.52, 7.07], [-2.52, -2.514, 7.175], [-5.036, -5.034, 7.064], [-5.034, -7.558, 7.066], [-2.52, -6.298, 8.1], [-5.037, -1.257, 7.915], [-5.037, -3.778, 7.922], [-2.519, -3.775, 8.1], [-5.036, -6.298, 7.914], [-2.518, -1.257, 8.101], [-3.876, -6.299, 8.906], [-6.199, -6.298, 8.906], [-1.165, -3.777, 8.91], [-1.164, -1.26, 8.908], [-3.874, -3.778, 8.907], [-3.876, -1.263, 8.906], [-0.811, 0.001, 9.719], [-0.808, -5.036, 9.716], [-4.233, -5.038, 9.715], [-5.837, -7.556, 9.708], [-5.846, -2.517, 9.72], [-4.232, -2.52, 9.72], [-3.81, -7.556, 10.731], [-3.81, -5.038, 10.72], [-3.804, 0.001, 10.72], [-3.806, -2.518, 10.725], [-6.265, -5.034, 10.727], [-1.244, -2.515, 10.731], [-5.495, -4.772, 13.25], [-1.299, -2.255, 13.245], [-4.642, -7.286, 13.259], [-2.948, -4.161, 14.046], [-3.784, -1.642, 14.046], [-7.134, -6.678, 14.059], [-5.214, -3.415, 15.498], [-1.017, -0.898, 15.497], [-4.372, -5.932, 15.506], [-2.679, -2.772, 16.638], [-3.517, -0.254, 16.639], [-6.874, -5.289, 16.644], [-4.364, -4.607, 17.862], [-5.204, -2.089, 17.857], [-3.524, -7.124, 17.867], [-6.072, -6.454, 19.064], [-1.876, -3.936, 19.057], [-2.716, -1.418, 19.054], [-5.264, -0.749, 20.254], [-3.583, -5.784, 20.26], [-4.424, -3.266, 20.254], [-1.911, -2.584, 21.471], [-5.264, -7.619, 21.481], [-6.104, -5.101, 21.477], [-5.764, -10.561, -14.618], [-6.6, -8.042, -14.617], [-4.927, -13.077, -14.62], [-8.028, -9.812, -13.161], [-6.356, -14.848, -13.162], [-7.188, -12.33, -13.156], [-5.48, -9.2, -12.368], [-8.85, -14.235, -12.373], [-4.642, -11.715, -12.367], [-8.788, -13.849, -9.84], [-6.326, -13.854, -9.837], [-6.32, -11.325, -9.831], [-8.798, -11.321, -9.849], [-3.754, -8.811, -9.845], [-6.314, -8.811, -9.838], [-6.749, -13.852, -8.831], [-8.358, -13.847, -8.829], [-8.367, -11.323, -8.839], [-6.748, -11.328, -8.825], [-6.748, -8.811, -8.831], [-3.326, -8.811, -8.838], [-8.714, -12.586, -8.023], [-8.715, -15.11, -8.024], [-6.393, -12.594, -8.018], [-6.388, -10.067, -8.016], [-6.385, -15.111, -8.025], [-3.686, -10.067, -8.018], [-5.037, -10.07, -7.202], [-5.036, -7.554, -7.203], [-5.035, -12.59, -7.213], [-7.554, -12.585, -7.03], [-10.069, -15.11, -7.214], [-7.555, -10.068, -7.028], [-5.035, -8.811, -6.273], [-7.551, -13.847, -6.18], [-5.036, -11.331, -6.283], [-5.036, -13.849, -6.282], [-7.554, -11.329, -6.176], [-7.554, -8.811, -6.174], [-6.281, -8.811, -5.34], [-8.822, -13.846, -5.341], [-3.791, -8.812, -5.339], [-6.281, -11.326, -5.339], [-3.792, -11.328, -5.339], [-6.283, -13.846, -5.337], [-8.825, -15.105, -4.451], [-6.279, -10.068, -4.449], [-6.281, -15.108, -4.45], [-8.825, -12.588, -4.449], [-3.792, -10.069, -4.449], [-6.281, -12.586, -4.448], [-7.553, -12.589, -3.561], [-7.553, -10.071, -3.561], [-5.035, -12.589, -3.561], [-5.035, -10.071, -3.561], [-5.035, -7.553, -3.561], [-2.518, -7.553, -3.561], [-7.553, -11.33, -2.67], [-7.553, -8.812, -2.67], [-5.035, -11.33, -2.67], [-5.035, -8.812, -2.67], [-7.553, -13.848, -2.67], [-5.035, -13.848, -2.67], [-6.294, -13.848, -1.78], [-6.294, -11.33, -1.78], [-8.812, -13.848, -1.78], [-8.812, -11.33, -1.78], [-3.777, -8.812, -1.78], [-6.294, -8.812, -1.78], [-6.294, -12.589, -0.89], [-6.294, -10.071, -0.89], [-8.812, -12.589, -0.89], [-3.777, -10.071, -0.89], [-3.777, -7.553, -0.89], [-6.294, -7.553, -0.89], [-5.035, -15.106, 0.0], [-5.035, -12.589, 0.0], [-7.553, -15.106, 0.0], [-7.553, -12.589, 0.0], [-7.553, -10.071, 0.0], [-5.035, -10.071, 0.0], [-5.035, -13.848, 0.89], [-5.035, -11.33, 0.89], [-7.553, -13.848, 0.89], [-7.553, -11.33, 0.89], [-7.553, -8.812, 0.89], [-5.035, -8.812, 0.89], [-6.294, -8.812, 1.78], [-8.812, -13.848, 1.78], [-3.777, -8.812, 1.78], [-6.294, -13.848, 1.78], [-6.294, -11.33, 1.78], [-3.777, -11.33, 1.78], [-8.812, -15.106, 2.67], [-8.812, -12.589, 2.67], [-6.294, -15.106, 2.67], [-6.294, -12.589, 2.67], [-6.294, -10.071, 2.67], [-3.777, -10.071, 2.67], [-5.035, -10.071, 3.561], [-7.553, -15.106, 3.561], [-7.553, -10.071, 3.561], [-5.035, -15.106, 3.561], [-5.035, -12.589, 3.561], [-7.553, -12.589, 3.561], [-5.036, -8.813, 4.454], [-7.553, -8.811, 4.445], [-5.036, -13.85, 4.455], [-5.036, -11.331, 4.455], [-7.554, -11.332, 4.443], [-7.553, -13.847, 4.445], [-6.311, -11.331, 5.339], [-3.762, -8.813, 5.34], [-6.309, -8.812, 5.341], [-8.797, -11.33, 5.338], [-6.308, -13.849, 5.34], [-8.798, -13.848, 5.339], [-6.31, -10.072, 6.227], [-3.763, -10.072, 6.229], [-3.761, -7.554, 6.228], [-6.309, -12.591, 6.23], [-8.798, -12.59, 6.229], [-8.795, -15.106, 6.228], [-5.036, -15.106, 7.063], [-5.036, -12.586, 7.071], [-7.554, -10.07, 7.175], [-5.037, -10.073, 7.065], [-7.554, -12.592, 7.175], [-7.554, -15.104, 7.173], [-5.038, -13.848, 7.916], [-7.552, -8.808, 8.1], [-7.556, -11.331, 8.1], [-5.039, -11.329, 7.923], [-7.554, -13.846, 8.104], [-5.035, -8.813, 7.919], [-6.199, -13.845, 8.909], [-8.912, -13.847, 8.908], [-3.874, -11.326, 8.91], [-3.871, -8.809, 8.909], [-6.202, -11.334, 8.909], [-6.198, -8.816, 8.908], [-4.226, -7.554, 9.72], [-4.233, -12.588, 9.717], [-5.848, -12.589, 9.726], [-9.27, -15.109, 9.715], [-9.274, -10.068, 9.715], [-5.849, -10.078, 9.724], [-6.283, -15.104, 10.724], [-6.283, -12.59, 10.729], [-6.248, -7.555, 10.719], [-6.274, -10.079, 10.729], [-8.837, -12.587, 10.726], [-3.811, -10.068, 10.728], [-8.007, -12.328, 13.242], [-3.797, -9.806, 13.252], [-7.168, -14.843, 13.246], [-5.458, -11.711, 14.049], [-6.289, -9.193, 14.057], [-9.654, -14.23, 14.054], [-7.727, -10.969, 15.498], [-3.53, -8.451, 15.506], [-6.89, -13.486, 15.496], [-5.194, -10.324, 16.644], [-6.033, -7.806, 16.649], [-9.391, -12.842, 16.64], [-6.882, -12.16, 17.859], [-7.721, -9.642, 17.864], [-6.042, -14.677, 17.858], [-8.591, -14.007, 19.057], [-4.396, -11.49, 19.058], [-5.234, -8.972, 19.063], [-7.78, -8.302, 20.262], [-6.104, -13.338, 20.257], [-6.943, -10.821, 20.258], [-4.428, -10.138, 21.477], [-7.788, -15.173, 21.472], [-8.626, -12.656, 21.475]]}, "structure_relaxed_in_r2scan": {"lattice_angstrom": [[-5.035, 0.0, 0.0], [-5.035, -15.106, 0.0], [-0.239, -1.445, 37.068]], "species": ["Pt", "Pt", "Pt", "Pt", "Pt", "Pt", "Pt", "Pt", "Pt", "H", "H", "H", "H", "H", "H", "C", "C", "C", "C", "C", "C", "C", "C", "C", "C", "C", "C", "C", "C", "C", "C", "C", "C", "C", "C", "C", "C", "C", "C", "C", "C", "C", "C", "C", "C", "C", "C", "C", "C", "C", "C", "C", "C", "C", "C", "C", "C", "C", "C", "C", "C", "C", "C", "C", "C", "C", "C", "C", "C", "C", "C", "C", "C", "C", "C", "C", "C", "C", "C", "C", "C", "C", "C", "C", "C", "C", "C", "C", "C", "C", "C", "C", "C", "C", "C", "C", "C", "C", "C", "C", "C", "C", "C", "C", "C", "C", "C", "C", "C", "C", "C", "C", "C", "C", "C", "C", "C", "C", "C", "C", "C", "C", "C", "C", "C", "C", "C", "C", "C", "C", "C", "C", "C", "C", "C", "C", "C", "C", "C", "C", "C", "C", "C", "C", "C", "C", "C", "H", "H", "H", "H", "H", "H", "Pt", "Pt", "Pt", "Pt", "Pt", "Pt", "Pt", "Pt", "Pt", "Pt", "Pt", "Pt", "Pt", "Pt", "Pt", "Pt", "Pt", "Pt", "Pt", "Pt", "Pt", "Pt", "Pt", "Pt", "Pt", "Pt", "Pt", "Pt", "Pt", "Pt", "Pt", "Pt", "Pt", "H", "H", "H", "H", "H", "H", "C", "C", "C", "C", "C", "C", "C", "C", "C", "C", "C", "C", "C", "C", "C", "C", "C", "C", "C", "C", "C", "C", "C", "C", "C", "C", "C", "C", "C", "C", "C", "C", "C", "C", "C", "C", "C", "C", "C", "C", "C", "C", "C", "C", "C", "C", "C", "C", "C", "C", "C", "C", "C", "C", "C", "C", "C", "C", "C", "C", "C", "C", "C", "C", "C", "C", "C", "C", "C", "C", "C", "C", "C", "C", "C", "C", "C", "C", "C", "C", "C", "C", "C", "C", "C", "C", "C", "C", "C", "C", "C", "C", "C", "C", "C", "C", "C", "C", "C", "C", "C", "C", "C", "C", "C", "C", "C", "C", "C", "C", "C", "C", "C", "C", "C", "C", "C", "C", "C", "C", "C", "C", "C", "C", "C", "C", "C", "C", "C", "C", "C", "C", "H", "H", "H", "H", "H", "H", "Pt", "Pt", "Pt", "Pt", "Pt", "Pt", "Pt", "Pt", "Pt", "Pt", "Pt", "Pt", "Pt", "Pt", "Pt", "Pt", "Pt", "Pt", "Pt", "Pt", "Pt", "Pt", "Pt", "Pt"], "cartesian_positions_angstrom": [[-3.258, -2.983, -14.561], [-4.098, -0.463, -14.558], [-2.416, -5.501, -14.558], [-5.489, -2.257, -13.069], [-3.806, -7.293, -13.064], [-4.643, -4.775, -13.058], [-2.964, -1.627, -12.306], [-6.316, -6.661, -12.296], [-2.117, -4.143, -12.304], [-6.324, -6.294, -9.842], [-3.752, -6.292, -9.854], [-3.755, -3.779, -9.846], [-6.32, -3.776, -9.843], [-1.278, -1.26, -9.845], [-3.752, -1.262, -9.839], [-3.334, -6.293, -8.844], [-6.749, -6.294, -8.825], [-6.746, -3.776, -8.83], [-3.332, -3.78, -8.836], [-3.325, -1.263, -8.827], [-1.703, -1.26, -8.836], [-6.384, -5.034, -8.023], [-6.385, -7.552, -8.022], [-3.687, -5.038, -8.025], [-3.686, -2.523, -8.022], [-3.687, -7.549, -8.027], [-1.348, -2.517, -8.023], [-2.517, -2.52, -7.03], [-2.515, -0.0, -7.03], [-2.52, -5.036, -7.031], [-5.035, -5.036, -7.215], [-7.556, -7.552, -7.032], [-5.034, -2.519, -7.215], [-2.517, -1.26, -6.18], [-5.036, -6.294, -6.288], [-2.517, -3.778, -6.178], [-2.518, -6.294, -6.18], [-5.036, -3.778, -6.287], [-5.036, -1.26, -6.287], [-3.788, -1.259, -5.342], [-6.282, -6.295, -5.342], [-1.246, -1.258, -5.341], [-3.79, -3.776, -5.341], [-1.245, -3.776, -5.34], [-3.79, -6.294, -5.341], [-6.28, -7.553, -4.451], [-3.79, -2.517, -4.451], [-3.79, -7.553, -4.451], [-6.281, -5.036, -4.451], [-1.245, -2.517, -4.451], [-3.79, -5.035, -4.451], [-5.036, -5.036, -3.561], [-5.036, -2.518, -3.561], [-2.518, -5.036, -3.561], [-2.518, -2.518, -3.561], [-2.518, 0.0, -3.561], [0.0, 0.0, -3.561], [-5.036, -3.777, -2.67], [-5.036, -1.259, -2.67], [-2.518, -3.777, -2.67], [-2.518, -1.259, -2.67], [-5.036, -6.294, -2.67], [-2.518, -6.294, -2.67], [-3.777, -6.294, -1.78], [-3.777, -3.777, -1.78], [-6.294, -6.294, -1.78], [-6.294, -3.777, -1.78], [-1.259, -1.259, -1.78], [-3.777, -1.259, -1.78], [-3.777, -5.036, -0.89], [-3.777, -2.518, -0.89], [-6.294, -5.036, -0.89], [-1.259, -2.518, -0.89], [-1.259, 0.0, -0.89], [-3.777, 0.0, -0.89], [-2.518, -7.553, 0.0], [-2.518, -5.036, 0.0], [-5.036, -7.553, 0.0], [-5.036, -5.036, 0.0], [-5.036, -2.518, 0.0], [-2.518, -2.518, 0.0], [-2.518, -6.294, 0.89], [-2.518, -3.777, 0.89], [-5.036, -6.294, 0.89], [-5.036, -3.777, 0.89], [-5.036, -1.259, 0.89], [-2.518, -1.259, 0.89], [-3.777, -1.259, 1.78], [-6.294, -6.294, 1.78], [-1.259, -1.259, 1.78], [-3.777, -6.294, 1.78], [-3.777, -3.777, 1.78], [-1.259, -3.777, 1.78], [-6.294, -7.553, 2.67], [-6.294, -5.036, 2.67], [-3.777, -7.553, 2.67], [-3.777, -5.036, 2.67], [-3.777, -2.518, 2.67], [-1.259, -2.518, 2.67], [-2.518, -2.518, 3.561], [-5.036, -7.553, 3.561], [-5.036, -2.518, 3.561], [-2.518, -7.553, 3.561], [-2.518, -5.036, 3.561], [-5.036, -5.036, 3.561], [-2.518, -1.259, 4.445], [-5.035, -1.259, 4.456], [-2.518, -6.294, 4.445], [-2.518, -3.777, 4.446], [-5.035, -3.776, 4.456], [-5.035, -6.294, 4.456], [-3.762, -3.776, 5.343], [-1.274, -1.259, 5.34], [-3.762, -1.258, 5.342], [-6.308, -3.776, 5.342], [-3.762, -6.295, 5.341], [-6.309, -6.293, 5.34], [-3.762, -2.517, 6.232], [-1.274, -2.516, 6.232], [-1.274, -0.0, 6.232], [-3.761, -5.036, 6.232], [-6.31, -5.034, 6.232], [-6.309, -7.551, 6.231], [-2.516, -7.554, 7.18], [-2.518, -5.035, 7.179], [-5.036, -2.518, 7.069], [-2.517, -2.517, 7.18], [-5.036, -5.035, 7.07], [-5.034, -7.554, 7.067], [-2.518, -6.294, 8.105], [-5.036, -1.259, 7.92], [-5.035, -3.776, 7.922], [-2.518, -3.776, 8.106], [-5.033, -6.295, 7.919], [-2.518, -1.258, 8.108], [-3.866, -6.297, 8.913], [-6.204, -6.294, 8.91], [-1.17, -3.775, 8.915], [-1.17, -1.258, 8.915], [-3.866, -3.78, 8.914], [-3.868, -1.261, 8.913], [-0.814, -0.001, 9.725], [-0.808, -5.035, 9.718], [-4.221, -5.039, 9.724], [-5.843, -7.554, 9.716], [-5.846, -2.517, 9.721], [-4.226, -2.52, 9.723], [-3.794, -7.555, 10.737], [-3.799, -5.04, 10.733], [-3.808, 0.001, 10.728], [-3.808, -2.521, 10.733], [-6.269, -5.034, 10.732], [-1.237, -2.516, 10.738], [-5.52, -4.795, 13.222], [-1.321, -2.277, 13.213], [-4.674, -7.312, 13.227], [-2.992, -4.162, 13.995], [-3.83, -1.645, 13.997], [-7.182, -6.68, 14.008], [-5.233, -3.437, 15.48], [-1.038, -0.921, 15.476], [-4.391, -5.955, 15.484], [-2.689, -2.781, 16.564], [-3.528, -0.263, 16.563], [-6.883, -5.298, 16.568], [-4.343, -4.603, 17.82], [-5.184, -2.086, 17.818], [-3.504, -7.122, 17.82], [-6.052, -6.45, 19.0], [-1.858, -3.932, 18.997], [-2.697, -1.415, 18.997], [-5.243, -0.743, 20.173], [-3.563, -5.779, 20.174], [-4.404, -3.26, 20.174], [-1.852, -2.564, 21.429], [-5.206, -7.6, 21.433], [-6.046, -5.082, 21.431], [-5.775, -10.536, -14.556], [-6.611, -8.017, -14.556], [-4.936, -13.053, -14.556], [-8.005, -9.811, -13.07], [-6.331, -14.846, -13.07], [-7.165, -12.328, -13.061], [-5.475, -9.178, -12.296], [-8.842, -14.213, -12.296], [-4.636, -11.694, -12.294], [-8.785, -13.849, -9.84], [-6.315, -13.85, -9.847], [-6.32, -11.328, -9.843], [-8.788, -11.33, -9.842], [-3.755, -8.807, -9.85], [-6.325, -8.811, -9.839], [-6.736, -13.85, -8.837], [-8.357, -13.848, -8.824], [-8.362, -11.329, -8.828], [-6.742, -11.329, -8.832], [-6.749, -8.812, -8.825], [-3.334, -8.807, -8.84], [-8.724, -12.588, -8.023], [-8.72, -15.109, -8.022], [-6.386, -12.59, -8.026], [-6.384, -10.071, -8.021], [-6.383, -15.108, -8.024], [-3.684, -10.066, -8.027], [-5.032, -10.071, -7.217], [-5.035, -7.553, -7.217], [-5.038, -12.588, -7.216], [-7.552, -12.589, -7.03], [-10.07, -15.106, -7.215], [-7.554, -10.072, -7.03], [-5.036, -8.812, -6.289], [-7.554, -13.848, -6.179], [-5.035, -11.329, -6.288], [-5.034, -13.847, -6.288], [-7.553, -11.33, -6.179], [-7.553, -8.812, -6.182], [-6.282, -8.812, -5.342], [-8.826, -13.848, -5.341], [-3.789, -8.812, -5.343], [-6.28, -11.33, -5.342], [-3.79, -11.329, -5.341], [-6.28, -13.847, -5.342], [-8.826, -15.107, -4.451], [-6.28, -10.071, -4.451], [-6.281, -15.106, -4.451], [-8.826, -12.588, -4.452], [-3.79, -10.07, -4.451], [-6.281, -12.589, -4.452], [-7.553, -12.589, -3.561], [-7.553, -10.071, -3.561], [-5.035, -12.589, -3.561], [-5.035, -10.071, -3.561], [-5.035, -7.553, -3.561], [-2.518, -7.553, -3.561], [-7.553, -11.33, -2.67], [-7.553, -8.812, -2.67], [-5.035, -11.33, -2.67], [-5.035, -8.812, -2.67], [-7.553, -13.848, -2.67], [-5.035, -13.848, -2.67], [-6.294, -13.848, -1.78], [-6.294, -11.33, -1.78], [-8.812, -13.848, -1.78], [-8.812, -11.33, -1.78], [-3.777, -8.812, -1.78], [-6.294, -8.812, -1.78], [-6.294, -12.589, -0.89], [-6.294, -10.071, -0.89], [-8.812, -12.589, -0.89], [-3.777, -10.071, -0.89], [-3.777, -7.553, -0.89], [-6.294, -7.553, -0.89], [-5.035, -15.106, 0.0], [-5.035, -12.589, 0.0], [-7.553, -15.106, 0.0], [-7.553, -12.589, 0.0], [-7.553, -10.071, 0.0], [-5.035, -10.071, 0.0], [-5.035, -13.848, 0.89], [-5.035, -11.33, 0.89], [-7.553, -13.848, 0.89], [-7.553, -11.33, 0.89], [-7.553, -8.812, 0.89], [-5.035, -8.812, 0.89], [-6.294, -8.812, 1.78], [-8.812, -13.848, 1.78], [-3.777, -8.812, 1.78], [-6.294, -13.848, 1.78], [-6.294, -11.33, 1.78], [-3.777, -11.33, 1.78], [-8.812, -15.106, 2.67], [-8.812, -12.589, 2.67], [-6.294, -15.106, 2.67], [-6.294, -12.589, 2.67], [-6.294, -10.071, 2.67], [-3.777, -10.071, 2.67], [-5.035, -10.071, 3.561], [-7.553, -15.106, 3.561], [-7.553, -10.071, 3.561], [-5.035, -15.106, 3.561], [-5.035, -12.589, 3.561], [-7.553, -12.589, 3.561], [-5.035, -8.812, 4.457], [-7.552, -8.812, 4.446], [-5.034, -13.847, 4.457], [-5.035, -11.33, 4.456], [-7.553, -11.33, 4.446], [-7.554, -13.848, 4.445], [-6.308, -11.332, 5.342], [-3.761, -8.812, 5.342], [-6.308, -8.811, 5.342], [-8.798, -11.329, 5.342], [-6.309, -13.849, 5.34], [-8.797, -13.847, 5.342], [-6.309, -10.072, 6.23], [-3.761, -10.07, 6.233], [-3.76, -7.553, 6.232], [-6.309, -12.591, 6.233], [-8.796, -12.588, 6.233], [-8.797, -15.106, 6.232], [-5.036, -15.106, 7.07], [-5.035, -12.587, 7.07], [-7.552, -10.07, 7.178], [-5.036, -10.071, 7.07], [-7.552, -12.589, 7.181], [-7.553, -15.106, 7.181], [-5.037, -13.847, 7.92], [-7.553, -8.813, 8.108], [-7.553, -11.328, 8.106], [-5.037, -11.329, 7.922], [-7.551, -13.848, 8.109], [-5.035, -8.812, 7.92], [-6.203, -13.848, 8.916], [-8.902, -13.844, 8.913], [-3.865, -11.328, 8.915], [-3.866, -8.811, 8.915], [-6.205, -11.331, 8.915], [-6.204, -8.816, 8.912], [-4.221, -7.554, 9.725], [-4.228, -12.586, 9.72], [-5.848, -12.589, 9.728], [-9.264, -15.106, 9.717], [-9.261, -10.069, 9.723], [-5.847, -10.073, 9.726], [-6.274, -15.108, 10.738], [-6.27, -12.59, 10.738], [-6.267, -7.554, 10.725], [-6.267, -10.073, 10.736], [-8.838, -12.584, 10.735], [-3.798, -10.068, 10.739], [-8.037, -12.351, 13.21], [-3.831, -9.831, 13.215], [-7.199, -14.867, 13.213], [-5.507, -11.716, 13.993], [-6.342, -9.198, 14.003], [-9.703, -14.233, 14.002], [-7.75, -10.992, 15.477], [-3.554, -8.476, 15.481], [-6.911, -13.508, 15.476], [-5.209, -10.336, 16.564], [-6.045, -7.817, 16.568], [-9.403, -12.852, 16.563], [-6.864, -12.158, 17.817], [-7.703, -9.641, 17.819], [-6.023, -14.674, 17.817], [-8.572, -14.004, 18.998], [-4.378, -11.487, 18.996], [-5.216, -8.969, 18.999], [-7.76, -8.297, 20.174], [-6.083, -13.332, 20.174], [-6.923, -10.815, 20.174], [-4.369, -10.118, 21.431], [-7.725, -15.152, 21.432], [-8.566, -12.636, 21.431]]}}], "notes_on_the_results": {"notes": ["at hole barriers under 0.59 eV the Fermi level is inside r²SCAN's own valence band, whose holes may hold the barrier up"]}, "run_times": ["structure search with the learned potential PET-MAD, 4 runs (177 to 225 atoms): 913 to 2,173 s each on 16 vCPUs (AMD EPYC, Intel Xeon).", "r²SCAN relaxation in our DFT code, 3 runs (177 to 225 atoms): 456 to 707 s each on 16 vCPUs (AMD EPYC, Intel Xeon).", "r²SCAN single point in our DFT code, 2 runs (220 to 225 atoms): 653 to 836 s each on 16 vCPUs (AMD EPYC).", "relaxation with the learned potential PET-MAD (354 atoms): 76 s on 16 vCPUs (Intel Xeon).", "r²SCAN relaxation in our DFT code (354 atoms): 1,706 s on 16 vCPUs (Intel Xeon).", "r²SCAN single point in our DFT code (354 atoms): 1,462 s on 16 vCPUs (Intel Xeon)."]}